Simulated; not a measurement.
{"material": "Sn₄As₃ on 6H-SiC(0001)", "family": "contacts to silicon carbide", "design": {"semiconductor": "6H-SiC", "face": "(0001)", "contact": "Sn4As3"}, "name": "Sn₄As₃ on 6H-SiC(0001)", "semiconductor": "6H-SiC", "semiconductor_face": "(0001)", "contact": "Sn4As3", "contact_structure": "relaxed from COD 1010003", "contact_space_group": "R-3m", "spin": "none, so any magnetic order is left out", "terminating_element": null, "segregated_element": null, "method": "Periodic cells of alternating semiconductor and contact, each with two interfaces and its own orientation of the contact, which takes the strain. The learned potential PET-MAD chose each cell's endings and arrangement. Our DFT code then relaxed all but the semiconductor's middle in r²SCAN (PAW, 480 eV). A barrier joins r²SCAN's Fermi level to the bulk's HSE06 band edges through the electrostatic potential in that middle, with spin–orbit coupling in the valence edge. It is the named face's, and the interface energy is the mean of that face's and the opposite one's. The interface energy is against the bulk semiconductor and the strained contact, whose strain energy is the learned potential's, at the chemical potentials given, which are in the middle of any range that is left free, and against the pure element for any added atoms. That with no reservoir has each cell at the potentials that favour it least, of those that the two crystals allow. A relaxation has settled once its forces are under 0.12 eV/Å and the next step promises under 0.03 eV, or once they are under 0.35 eV/Å and two steps have gained under 0.03 eV.", "check_against_measurements": {"summary": "This method failed its comparison with measurements on such contacts. Against 8 published barriers of cleanly laid or reacted contacts on bare 6H-SiC, it was 0.39 eV off (root mean square), and 0.18 eV too high on average. Seven more, on oxygen-covered 3C-SiC, were 0.71 eV too low. Over all 15, the difference between two contacts was 0.51 eV off, which is worse than the 0.41 eV of predicting none, and had the right sign in only 12 of 23 pairs that differ by 0.2 eV or more. Most compounds, and interface energies, are unchecked. The calculated gaps are 0.11 to 0.14 eV under the measured ones in Hara's thesis (Kyoto University). So these values are this method's, and aren't known to be a real contact's.", "properties": {}}, "notes": ["with one cell, the barrier is that of the arrangement found, and another search could give a different one", "on this polar face the barrier is rough, as the potential's slope in the semiconductor's middle is followed in a straight line to the face", "arsenic's chemical potential is against its layers as r²SCAN relaxed them, which lie much further apart than in grey arsenic", "every interface is clean and at 0 K; the search lets the outer 3 to 4 Å of each crystal mix, which for a reactive metal can take up most or all of the contact, as that may be only 11 Å thick", "the search is short and can miss the lowest arrangement, and the barriers have no image lowering or band bending", "the k-mesh is shifted to leave out the zone's centre, so states at a band's very edge aren't sampled; a negative barrier means that the Fermi level lies in the band, and its size is rough", "VASP supplied the band edges' small steps from the k-mesh to the true extrema, and the spin–orbit shift", "the search could add or remove outer atoms, so the element that meets the contact needn't be the one that usually ends this face"], "electron_barrier_eV": 0.95, "hole_barrier_eV": 1.96, "hse06_band_gap_eV": 2.91, "interface_energy_J_per_m2": 1.51, "interface_energy_with_no_reservoir_J_per_m2": 1.51, "values_are": "means over the cells", "cells_without_a_result": 0, "barrier_standard_error_eV": 0.27, "barrier_standard_error_is": "from the 0.27 eV by which such a contact's cells usually scatter", "chemical_potentials_against_the_elements_eV": {"Si": -0.36, "C": -0.36, "Sn": -0.11, "As": -0.14}, "cells": [{"contact_face": "(0001)", "contact_strains_percent": [-1.0, -1.0], "area_angstrom2": 57.4, "formula": "C63As18Si63Sn24", "electron_barrier_eV": 0.95, "hole_barrier_eV": 1.96, "interface_energy_J_per_m2": 1.51, "rough_electron_barrier_at_the_opposite_face_eV": 1.67, "k_mesh": [4, 4, 1], "largest_force_eV_per_angstrom": 0.071, "relaxation_settled": true, "thickest_mixed_layer_angstrom": 0.0, "contact_atoms": 42, "contact_atoms_over_3.6_angstrom_from_the_semiconductors": 28, "structure_from_the_learned_potential": {"lattice_angstrom": [[-1.538, 7.993, 0.0], [-6.153, -5.329, 0.0], [0.752, 1.777, 41.87]], "species": ["Sn", "Sn", "Sn", "Sn", "As", "As", "As", "C", "C", "C", "C", "C", "C", "C", "Si", "Si", "Si", "Si", "Si", "Si", "Si", "C", "C", "C", "C", "C", "C", "C", "Si", "Si", "Si", "Si", "Si", "Si", "Si", "C", "C", "C", "C", "C", "C", "C", "Si", "Si", "Si", "Si", "Si", "Si", "Si", "C", "C", "C", "C", "C", "C", "C", "Si", "Si", "Si", "Si", "Si", "Si", "Si", "C", "C", "C", "C", "C", "C", "C", "Si", "Si", "Si", "Si", "Si", "Si", "Si", "C", "C", "C", "C", "C", "C", "C", "Si", "Si", "Si", "Si", "Si", "Si", "Si", "C", "C", "C", "C", "C", "C", "C", "Si", "Si", "Si", "Si", "Si", "Si", "Si", "C", "C", "C", "C", "C", "C", "C", "Si", "Si", "Si", "Si", "Si", "Si", "Si", "C", "C", "C", "C", "C", "C", "C", "Si", "Si", "Si", "Si", "Si", "Si", "Si", "As", "As", "As", "Sn", "Sn", "Sn", "Sn", "Sn", "Sn", "Sn", "Sn", "As", "As", "As", "As", "Sn", "Sn", "Sn", "Sn", "As", "As", "As", "As", "Sn", "Sn", "Sn", "Sn", "As", "As", "As", "As", "Sn", "Sn", "Sn", "Sn"], "cartesian_positions_angstrom": [[-6.395, -1.816, -12.667], [-4.42, 0.946, -12.661], [-2.913, -1.912, -12.626], [-6.209, 3.478, -12.624], [-1.626, 6.397, -12.355], [-3.091, 3.484, -12.346], [-1.473, 0.8, -12.333], [-6.168, -1.776, -10.394], [-4.606, 0.887, -10.39], [-1.547, 6.237, -10.372], [-3.068, -1.786, -10.361], [-3.08, 3.548, -10.355], [-1.532, 0.88, -10.351], [-6.154, 3.554, -10.356], [-4.619, -0.892, -9.814], [-6.132, 1.785, -9.78], [-1.528, 4.437, -9.775], [-6.139, -3.541, -9.769], [-4.63, 4.444, -9.764], [-3.092, 1.763, -9.758], [-1.559, -0.9, -9.738], [-4.619, -0.89, -7.889], [-1.542, 4.445, -7.879], [-6.152, 1.773, -7.876], [-6.155, -3.55, -7.87], [-3.077, 1.773, -7.867], [-4.614, 4.438, -7.864], [-1.54, -0.889, -7.855], [-6.151, -0.002, -7.247], [-4.616, -2.661, -7.244], [-6.15, -5.328, -7.241], [-3.086, -0.005, -7.24], [-1.539, 2.666, -7.242], [-4.618, 2.662, -7.238], [-3.079, 5.326, -7.235], [-4.616, -2.664, -5.345], [-6.155, -0.001, -5.347], [-3.079, -0.001, -5.344], [-4.617, 2.663, -5.343], [-0.0, 0.001, -5.344], [-1.54, 2.665, -5.345], [-3.078, 5.328, -5.341], [-6.153, -3.552, -4.722], [-1.538, 4.441, -4.721], [-4.617, -0.888, -4.721], [-6.154, 1.775, -4.722], [-1.539, -0.888, -4.722], [-3.078, 1.776, -4.722], [-4.617, 4.44, -4.721], [-6.153, -3.553, -2.831], [-1.538, 4.441, -2.831], [-4.615, -0.888, -2.831], [-6.153, 1.776, -2.831], [-1.538, -0.888, -2.831], [-3.077, 1.776, -2.831], [-4.615, 4.441, -2.831], [-1.538, 0.888, -2.204], [-3.077, 3.553, -2.204], [-6.153, -1.776, -2.204], [-1.538, 6.217, -2.204], [-3.077, -1.776, -2.204], [-4.615, 0.888, -2.204], [-6.153, 3.553, -2.204], [-1.538, 0.888, -0.317], [-3.077, 3.553, -0.317], [-6.153, -1.776, -0.317], [-1.538, 6.217, -0.317], [-3.077, -1.776, -0.317], [-4.615, 0.888, -0.317], [-6.153, 3.553, -0.317], [-4.615, -2.664, 0.314], [-6.153, 0.0, 0.314], [-3.077, 0.0, 0.314], [-4.615, 2.664, 0.314], [0.0, 0.0, 0.314], [-1.538, 2.664, 0.314], [-3.077, 5.329, 0.314], [-4.615, -2.664, 2.206], [-6.153, 0.0, 2.206], [-3.077, 0.0, 2.206], [-4.615, 2.664, 2.206], [0.0, 0.0, 2.206], [-1.538, 2.664, 2.206], [-3.077, 5.329, 2.206], [-1.538, 0.888, 2.831], [-3.077, 3.553, 2.831], [-6.153, -1.776, 2.831], [-1.538, 6.217, 2.831], [-3.077, -1.776, 2.831], [-4.615, 0.888, 2.831], [-6.153, 3.553, 2.831], [-1.538, 0.889, 4.724], [-3.076, 3.554, 4.725], [-6.153, -1.776, 4.724], [-1.538, 6.218, 4.724], [-3.076, -1.776, 4.725], [-4.615, 0.889, 4.724], [-6.153, 3.552, 4.724], [-6.153, -3.553, 5.344], [-1.537, 4.442, 5.344], [-4.616, -0.887, 5.344], [-6.152, 1.776, 5.345], [-1.538, -0.887, 5.344], [-3.077, 1.776, 5.344], [-4.615, 4.441, 5.345], [-6.154, -3.552, 7.24], [-1.538, -0.887, 7.241], [-3.077, 1.775, 7.242], [-4.618, -0.887, 7.242], [-1.538, 4.442, 7.243], [-4.615, 4.442, 7.244], [-6.15, 1.775, 7.246], [-1.539, 2.665, 7.859], [-7.69, 2.664, 7.859], [-3.077, 5.332, 7.861], [-4.611, 2.666, 7.864], [-3.079, -0.003, 7.866], [-6.154, -0.0, 7.869], [-4.617, -2.662, 7.862], [-1.538, 2.662, 9.765], [-3.083, 5.333, 9.77], [-7.688, 2.662, 9.766], [-4.621, -2.666, 9.765], [-3.082, -0.005, 9.771], [-4.604, 2.666, 9.778], [-6.161, -0.001, 9.787], [-1.552, 4.439, 10.39], [-6.146, 1.778, 10.388], [-6.153, -3.554, 10.384], [-1.538, -0.885, 10.4], [-4.622, 4.45, 10.389], [-3.067, 1.768, 10.394], [-4.619, -0.896, 10.424], [-6.181, -3.566, 12.78], [-4.669, 4.532, 12.78], [-2.959, 1.693, 12.785], [-1.786, 4.215, 13.073], [-5.905, 2.056, 13.058], [-1.461, -0.762, 13.08], [-4.643, -1.041, 13.115], [-4.668, -2.4, 15.994], [-1.587, 0.265, 16.017], [-5.496, 1.604, 16.048], [-2.342, 4.304, 16.058], [-5.459, -4.644, 17.473], [-2.378, -1.903, 17.425], [-6.203, -0.642, 17.417], [-3.154, 2.075, 17.39], [-1.583, 6.522, 19.434], [-4.66, 3.781, 19.43], [-0.828, 2.497, 19.459], [-3.862, -0.201, 19.459], [-2.371, 4.277, 21.056], [-5.426, 1.59, 21.046], [-1.589, 0.284, 21.056], [-4.666, -2.397, 21.027], [-5.412, -4.653, 22.728], [-2.349, -1.974, 22.751], [-6.211, -0.647, 22.704], [-3.116, 2.047, 22.723], [-1.593, 6.481, 24.634], [-4.652, 3.854, 24.664], [-0.856, 2.525, 24.639], [-3.901, -0.137, 24.716], [-2.361, 4.288, 26.143], [-5.451, 1.625, 26.167], [-1.57, 0.276, 26.073], [-4.68, -2.394, 26.078]]}, "structure_relaxed_in_r2scan": {"lattice_angstrom": [[-1.538, 7.993, 0.0], [-6.153, -5.329, 0.0], [0.87, 1.868, 42.029]], "species": ["Sn", "Sn", "Sn", "Sn", "As", "As", "As", "C", "C", "C", "C", "C", "C", "C", "Si", "Si", "Si", "Si", "Si", "Si", "Si", "C", "C", "C", "C", "C", "C", "C", "Si", "Si", "Si", "Si", "Si", "Si", "Si", "C", "C", "C", "C", "C", "C", "C", "Si", "Si", "Si", "Si", "Si", "Si", "Si", "C", "C", "C", "C", "C", "C", "C", "Si", "Si", "Si", "Si", "Si", "Si", "Si", "C", "C", "C", "C", "C", "C", "C", "Si", "Si", "Si", "Si", "Si", "Si", "Si", "C", "C", "C", "C", "C", "C", "C", "Si", "Si", "Si", "Si", "Si", "Si", "Si", "C", "C", "C", "C", "C", "C", "C", "Si", "Si", "Si", "Si", "Si", "Si", "Si", "C", "C", "C", "C", "C", "C", "C", "Si", "Si", "Si", "Si", "Si", "Si", "Si", "C", "C", "C", "C", "C", "C", "C", "Si", "Si", "Si", "Si", "Si", "Si", "Si", "As", "As", "As", "Sn", "Sn", "Sn", "Sn", "Sn", "Sn", "Sn", "Sn", "As", "As", "As", "As", "Sn", "Sn", "Sn", "Sn", "As", "As", "As", "As", "Sn", "Sn", "Sn", "Sn", "As", "As", "As", "As", "Sn", "Sn", "Sn", "Sn"], "cartesian_positions_angstrom": [[-6.304, -1.741, -12.642], [-4.517, 0.915, -12.588], [-2.916, -1.815, -12.629], [-6.27, 3.53, -12.587], [-1.441, 6.363, -12.361], [-3.154, 3.354, -12.358], [-1.542, 0.924, -12.331], [-6.157, -1.774, -10.382], [-4.61, 0.887, -10.348], [-1.523, 6.238, -10.382], [-3.064, -1.778, -10.369], [-3.083, 3.535, -10.378], [-1.533, 0.897, -10.358], [-6.155, 3.559, -10.343], [-4.613, -0.89, -9.79], [-6.128, 1.793, -9.753], [-1.526, 4.437, -9.784], [-6.137, -3.536, -9.76], [-4.628, 4.448, -9.771], [-3.093, 1.763, -9.737], [-1.547, -0.892, -9.758], [-4.614, -0.894, -7.878], [-1.544, 4.446, -7.884], [-6.152, 1.775, -7.861], [-6.155, -3.549, -7.864], [-3.072, 1.775, -7.855], [-4.61, 4.439, -7.87], [-1.533, -0.884, -7.869], [-6.15, -0.004, -7.247], [-4.612, -2.664, -7.242], [-6.15, -5.326, -7.239], [-3.08, -0.006, -7.24], [-1.535, 2.669, -7.24], [-4.614, 2.666, -7.236], [-3.077, 5.33, -7.244], [-4.613, -2.666, -5.344], [-6.153, -0.002, -5.347], [-3.076, -0.002, -5.343], [-4.614, 2.664, -5.341], [0.001, 0.001, -5.342], [-1.537, 2.668, -5.343], [-3.075, 5.33, -5.346], [-6.152, -3.552, -4.722], [-1.538, 4.443, -4.722], [-4.615, -0.89, -4.722], [-6.153, 1.775, -4.723], [-1.537, -0.888, -4.722], [-3.075, 1.776, -4.722], [-4.614, 4.442, -4.722], [-6.153, -3.553, -2.831], [-1.538, 4.441, -2.831], [-4.615, -0.888, -2.831], [-6.153, 1.776, -2.831], [-1.538, -0.888, -2.831], [-3.077, 1.776, -2.831], [-4.615, 4.441, -2.831], [-1.538, 0.888, -2.204], [-3.077, 3.553, -2.204], [-6.153, -1.776, -2.204], [-1.538, 6.217, -2.204], [-3.077, -1.776, -2.204], [-4.615, 0.888, -2.204], [-6.153, 3.553, -2.204], [-1.538, 0.888, -0.317], [-3.077, 3.553, -0.317], [-6.153, -1.776, -0.317], [-1.538, 6.217, -0.317], [-3.077, -1.776, -0.317], [-4.615, 0.888, -0.317], [-6.153, 3.553, -0.317], [-4.615, -2.664, 0.314], [-6.153, 0.0, 0.314], [-3.077, 0.0, 0.314], [-4.615, 2.664, 0.314], [0.0, 0.0, 0.314], [-1.538, 2.664, 0.314], [-3.077, 5.329, 0.314], [-4.615, -2.664, 2.206], [-6.153, 0.0, 2.206], [-3.077, 0.0, 2.206], [-4.615, 2.664, 2.206], [0.0, 0.0, 2.206], [-1.538, 2.664, 2.206], [-3.077, 5.329, 2.206], [-1.538, 0.888, 2.831], [-3.077, 3.553, 2.831], [-6.153, -1.776, 2.831], [-1.538, 6.217, 2.831], [-3.077, -1.776, 2.831], [-4.615, 0.888, 2.831], [-6.153, 3.553, 2.831], [-1.537, 0.887, 4.72], [-3.075, 3.551, 4.721], [-6.153, -1.777, 4.72], [-1.537, 6.216, 4.721], [-3.076, -1.777, 4.722], [-4.614, 0.887, 4.72], [-6.151, 3.549, 4.72], [-6.151, -3.555, 5.336], [-1.537, 4.44, 5.342], [-4.615, -0.889, 5.341], [-6.151, 1.773, 5.342], [-1.537, -0.889, 5.341], [-3.076, 1.774, 5.34], [-4.613, 4.439, 5.34], [-6.15, -3.555, 7.225], [-1.536, -0.889, 7.232], [-3.073, 1.771, 7.232], [-4.614, -0.889, 7.234], [-1.536, 4.44, 7.235], [-4.611, 4.438, 7.231], [-6.148, 1.771, 7.234], [-1.535, 2.661, 7.85], [-7.687, 2.661, 7.851], [-3.074, 5.33, 7.857], [-4.61, 2.661, 7.853], [-3.076, -0.006, 7.862], [-6.152, -0.004, 7.866], [-4.613, -2.666, 7.848], [-1.533, 2.657, 9.748], [-3.079, 5.333, 9.759], [-7.68, 2.664, 9.747], [-4.615, -2.67, 9.744], [-3.08, -0.007, 9.764], [-4.601, 2.664, 9.759], [-6.155, -0.005, 9.778], [-1.548, 4.433, 10.383], [-6.145, 1.778, 10.381], [-6.147, -3.56, 10.355], [-1.526, -0.88, 10.397], [-4.617, 4.444, 10.359], [-3.065, 1.767, 10.363], [-4.618, -0.902, 10.411], [-6.16, -3.557, 12.756], [-4.644, 4.476, 12.76], [-3.018, 1.747, 12.769], [-1.821, 4.231, 13.072], [-5.868, 2.001, 13.068], [-1.478, -0.68, 13.09], [-4.645, -1.107, 13.121], [-4.68, -2.441, 16.108], [-1.547, 0.353, 16.17], [-5.48, 1.652, 16.207], [-2.364, 4.332, 16.185], [-5.442, -4.646, 17.662], [-2.401, -1.881, 17.496], [-6.199, -0.636, 17.477], [-3.15, 2.1, 17.516], [-1.566, 6.544, 19.557], [-4.656, 3.831, 19.544], [-0.84, 2.52, 19.594], [-3.876, -0.182, 19.56], [-2.361, 4.276, 21.201], [-5.414, 1.576, 21.175], [-1.608, 0.302, 21.138], [-4.673, -2.359, 21.139], [-5.449, -4.673, 22.813], [-2.388, -1.982, 22.858], [-6.208, -0.641, 22.817], [-3.113, 2.065, 22.816], [-1.574, 6.486, 24.748], [-4.669, 3.856, 24.719], [-0.842, 2.521, 24.764], [-3.929, -0.157, 24.801], [-2.402, 4.257, 26.2], [-5.451, 1.634, 26.237], [-1.593, 0.251, 26.14], [-4.671, -2.422, 26.188]]}}], "run_times": ["structure search with the learned potential PET-MAD (168 atoms): 672 s on 16 vCPUs (AMD EPYC).", "r²SCAN relaxation in our DFT code (168 atoms): 212 s on 16 vCPUs (Intel Xeon).", "r²SCAN single point in our DFT code (168 atoms): 666 s on 16 vCPUs (Intel Xeon)."]}